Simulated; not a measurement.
{"formula": "KCmGeSe4", "space_group": "P2_1", "property": "relaxed structure and formation energy", "method": {"name": "r²SCAN+rVV10", "program": "dft", "known_error": "On compounds of Pa to Cm in our tests, with or without rVV10, it missed over 50 measured formation enthalpies by 0.07 to 0.08 eV per atom and 147 volumes by 2.2% on average."}, "notes": ["DFT took every step of the relaxation. No distortion of lower symmetry was looked for, except any that an order of spins or orbitals brings, so the crystal may be unstable against one.", "The values with spin–orbit coupling rest on a further run, with no atom moved and the spins started along c. All the others leave it out. With Pa to Cm we haven't tested the coupling's effect on the formation energy against measurement, and it can differ much between functionals and between programs.", "The hull is built from a list of measured and predicted phases of these elements, in the same method. Most of those were relaxed by a learned potential and then loosely by DFT, which in a few left the potential's cell as it was.", "In our tests the cohesive energies of Th to Cm missed by up to 1 eV per atom.", "The density takes Cm's mass number as 247.", "A label such as Se1 counts that element's sites, in the structure's order.", "Our list of phases has no other structure of this formula, so none was compared.", "Nearly all the compounds of Cm from which the hull is built are copies of like elements' compounds, so a missing competing phase is likelier than usual.", "Curium has no stable isotope, so this crystal is radioactive.", "The gap in r²SCAN+rVV10 is typically 20 to 30% too narrow, by our tests.", "With spin–orbit coupling a gap in r²SCAN+rVV10 is usually too narrow, so it needn't be nearer the real one than the gap without.", "r²SCAN+rVV10 can choose the wrong magnetic order, or give one to a crystal that really has none."], "values": {"formation_energy_eV_per_atom": -1.271, "energy_above_hull_meV_per_atom": 0, "cohesive_energy_eV_per_atom": 4.12, "band_gap_eV": 2.01, "gap_is_direct": false, "least_direct_gap_eV": 2.04, "density_g_per_cm3": 5.61, "volume_Å3_per_atom": 28.55, "magnetic_order": "antiferromagnetic", "kind_of_order_is_decided_in_this_method": true, "net_moment_μB_per_formula_unit": 0.0, "formation_energy_with_spin_orbit_eV_per_atom": -1.258, "band_gap_with_spin_orbit_eV": 1.89, "dimensions_of_bonding": 3, "is_polar": true, "nearest_neighbours_Å": {"Ge–Se": 2.32, "Cm–Se": 2.96, "K–Se": 3.3}, "neighbours": {"K": "8 Se at 3.30 to 3.90 Å and 1 Ge at 3.86 Å [1 more Se at 4.36 Å]", "Cm": "7 Se at 2.96 to 3.11 Å", "Ge": "4 Se (1 at 2.32, 2 at 2.35 and 1 at 2.36 Å) [GeSe₄ tetrahedron, angles 101 to 116°]", "Se1": "1 Ge at 2.35 Å, 2 Cm at 2.97 and 3.11 Å and 1 K at 3.30 Å", "Se2": "1 Ge at 2.32 Å, 1 Cm at 2.96 Å and 3 K (1 at 3.33, 1 at 3.48 and 1 at 3.90 Å)", "Se3 and Se4": "1 Ge at 2.35 to 2.36 Å, 2 Cm at 3.00 to 3.04 Å and 2 K at 3.41 to 3.49 Å"}, "shortest_distances_of_other_pairs_Å": {"Cm–Ge": 3.56}, "lowest_mixture_of_other_formulas": [{"formula": "K2Ge2Se5", "space_group": "P2_1/c", "share_of_atoms": 0.643, "formation_energy_eV_per_atom": -0.793, "structure_is_from": "the Materials Project"}, {"formula": "Cm2Se3", "space_group": "Pnma", "share_of_atoms": 0.357, "formation_energy_eV_per_atom": -2.073, "structure_is_by_analogy": true}], "energy_above_that_mixture_meV_per_atom": -21}, "structure": {"cell": {"a": 6.791, "b": 7.003, "c": 8.835, "beta": 107.95}, "sites": [["K", "2a", 0.2486, 0, 0.4391], ["Cm", "2a", 0.2683, 0.0066, 0.946], ["Ge", "2a", 0.2817, 0.4719, 0.1807], ["Se", "2a", 0.0702, 0.41, 0.9192], ["Se", "2a", 0.081, 0.4678, 0.3509], ["Se", "2a", 0.4643, 0.73, 0.77], ["Se", "2a", 0.4896, 0.7472, 0.2147]], "relaxed_in": "r²SCAN+rVV10", "before_relaxation": {"source": "a guess, made by putting other elements into another crystal's structure, with its cell estimated from like compounds, by learned potentials and a fit to DFT's volumes", "space_group": "P2_1", "cell": {"a": 6.877, "b": 7.028, "c": 9.067, "beta": 107.84}, "sites": [["K", "2a", 0.2444, 0, 0.4373], ["Cm", "2a", 0.2723, 0.0116, 0.9488], ["Ge", "2a", 0.2784, 0.4763, 0.1761], ["Se", "2a", 0.0696, 0.4087, 0.9217], ["Se", "2a", 0.0773, 0.4698, 0.3411], ["Se", "2a", 0.4662, 0.7384, 0.7725], ["Se", "2a", 0.4851, 0.7511, 0.2109]]}}, "notes_on_the_results": {"notes": ["Through its 7 Se, Cm shares edges with 2 Cm and 3 Ge, and corners with 2 Cm and 1 Ge. Through its 4 Se, Ge shares edges with 3 Cm, and a corner with 1 Cm. That count leaves out K.", "The formation energy is relative to bcc K, antiferromagnetic distorted double hcp Cm, diamond Ge and trigonal Se.", "The relaxed crystal is itself among the listed phases, one built by analogy with a form of KCeGeSe₄.", "The band gap is indirect, from Γ to the zone-boundary point k = (0.5, 0, 0). The least direct gap lies at Γ. Here k is in the reciprocal axes of the conventional cell."]}, "run_times": {"relaxation_and_ground_state": ["r²SCAN+rVV10 single point, 4 runs (14 atoms, 24 k-points, spin-polarised): from 67 s (light settings) to 2.8 min on 4 vCPUs (Intel Xeon), summing to 7.1 min.", "r²SCAN+rVV10 single point, 11 runs (spin-polarised): from 29 s (28 atoms, 12 k-points, light settings) to 2.2 min (14 atoms, 96 k-points) on 16 vCPUs (Intel Xeon), summing to 11 min.", "r²SCAN+rVV10 relaxation (14 atoms, 24 k-points, spin-polarised, 7 steps): 3.0 min on 16 vCPUs (Intel Xeon).", "r²SCAN+rVV10 single point with band energies, 4 runs (14 atoms, spin-polarised): from 78 s (3×3×3 k-mesh, bands at 14 k-points) to 4.1 min (96 k-points, bands at 131 k-points) on 16 vCPUs (Intel Xeon), summing to 12 min.", "r²SCAN+rVV10+SOC single point with band energies, 2 runs (14 atoms, 3×3×3 k-mesh): 7.0 min (bands at 14 k-points) and 42 min (with a search for the band edges over many further k-points) on 16 vCPUs (Intel Xeon).", "Together these used 21 vCPU-hours."]}}